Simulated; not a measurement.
{"formula": "MgZnO2", "space_group": "R-3m", "property": "band gap", "method": {"name": "HSE06, without phonons or spin–orbit coupling, but for the values that name the coupling", "program": "dft", "known_error": "In our tests on 31 oxides and halides of Zn, Cd, Ga, In, Ge, Sn or Sb, HSE06's gap was nearly always narrower than the measured one, by 0.55 eV on average."}, "notes": ["HSE06's band edges were sought on its k-mesh, at points where the ground state's bands lie at or near their edges, and where its own levels pointed to a narrower gap. So a place that symmetry doesn't fix is usually taken from those bands, and is only rough.", "Coordinates of k are in the reciprocal axes of the conventional cell."], "structure": {"cell": {"a": 3.152, "c": 16.797}, "sites": [["Mg", "3a", 0, 0, 0], ["Zn", "3b", 0, 0, 0.5], ["O", "6c", 0, 0, 0.3962]], "relaxed_in": "r²SCAN", "starting_structure": "a calculated one from the Alexandria database"}, "values": {"band_gap_eV": 3.49, "gap_type": "indirect", "valence_top_at": "zone-boundary point k = (0, 0, 1.5)", "conduction_bottom_at": "Γ", "least_direct_gap_eV": 3.97, "least_direct_gap_at": "near k = (0, 0.01, 0.15)", "band_gap_with_spin_orbit_eV": 3.47}, "measured": ["Measured on Mg0.5Zn0.5O (alloy): band gap 4.5 eV (film).", "Measured on MgZnO2 (alloy, P63mc): band gap 4.5 eV (film).", "Measured on Mg0.5Zn0.5O (alloy): band gap 4.5 eV (film, metastable solid solution)."], "ground_state": {"method": "r²SCAN", "program": "dft", "energy_above_hull_meV_per_atom": 266, "band_gap_eV": 2.47, "magnetic_order": "none"}, "notes_on_the_results": {"notes": ["The gap with spin–orbit coupling is HSE06's, less the 0.02 eV that the coupling takes from the gap in r²SCAN on this structure.", "The remaining notes are on the crystal's structure and ground state.", "Another structure of this formula, one from the Materials Project in space group R-3m too but 21% smaller in volume, lies 216 meV per atom below the crystal."]}, "run_times": {"this_property": ["HSE06 single point with band energies (4 atoms, 196 k-points, bands at 2 k-points): 8 s on 16 vCPUs (AMD EPYC).", "r²SCAN+SOC single point with band energies (4 atoms, 196 k-points, with a search for the band edges over many further k-points): 9 s on 4 vCPUs (AMD EPYC).", "Together these used 2.7 vCPU-minutes.", "Of these, the runs added for a study of the band edges with spin–orbit coupling (methods run: r²SCAN+SOC) used 36 vCPU-seconds.", "A calculation may also rest on runs that weren't added for it."]}}